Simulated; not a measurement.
{"formula": "K3GdF6", "space_group": "P2_1/c", "property": "electric field gradients and quadrupole couplings", "method": {"name": "r²SCAN", "program": "dft", "known_error": "In our tests on 74 crystals, none a known magnet or with a U, 83 quadrupole couplings lay typically 10% from the measured ones, but small ones can be far off, and in four salts with nearly degenerate d orbitals Fe's Mössbauer splittings were mostly 1.6 to 3 times too large."}, "notes": ["The gradients are for atoms at rest. Vzz is the tensor's principal value of largest size. A coupling is the size of eQVzz/h, for the isotope's tabulated quadrupole moment Q (Stone, IAEA, INDC(NDS)-0833, 2021). A site's number counts its element's sites in the structure's order.", "Spin–orbit coupling is left out, which can move the gradients at and beside Gd. In our tests it moved some heavy elements' by next to nothing, and Bi's in Bi₂Se₃ by over half.", "The gradient at Gd is less sure than the known error says: in our tests on three metals, Gd's was 0.4 to 1.6 times the measured one.", "The gradients are those of the magnetic state, whose order, uneven filling of the orbitals or slight distortion can give a site a gradient or an asymmetry that the structure's symmetry forbids. Where it makes a site's atoms differ, the largest is given. An NQR line leaves out the hyperfine field of that order, which would split it.", "The remaining notes are on the crystal's structure and ground state.", "The gap of a halide in r²SCAN is typically 25 to 35% too narrow, by our tests.", "r²SCAN can choose the wrong magnetic order, or give one to a crystal that really has none."], "caution": "Some of these results are doubtful; see the notes after them.", "structure": {"cell": {"a": 6.335, "b": 6.612, "c": 10.871, "beta": 124.03}, "sites": [["K", "2a", 0, 0, 0], ["K", "4e", 0.2208, 0.0566, 0.7422], ["Gd", "2d", 0.5, 0, 0.5], ["F", "4e", 0.1645, 0.1798, 0.4474], ["F", "4e", 0.2467, 0.7296, 0.4203], ["F", "4e", 0.3984, 0.0671, 0.2728]], "relaxed_in": "r²SCAN", "starting_structure": "a calculated one from the Materials Project"}, "values": {"sites": {"K1": {"Vzz_1e21_V_per_m2": -1.4, "asymmetry": 0.18, "Vzz_axis": "at 24° to its shortest bond (to F)", "isotope": "39K", "quadrupole_coupling_size_MHz": 2.04, "highest_NQR_line_MHz": 1.02}, "K2": {"Vzz_1e21_V_per_m2": 1.62, "asymmetry": 0.99, "isotope": "39K", "quadrupole_coupling_size_MHz": 2.36, "highest_NQR_line_MHz": 1.36}, "Gd": {"Vzz_1e21_V_per_m2": 5.42, "asymmetry": 0.45, "isotope": "155Gd", "quadrupole_coupling_size_MHz": 167, "highest_NQR_line_MHz": 86.0}, "F1": {"Vzz_1e21_V_per_m2": -0.73, "asymmetry": 0.37}, "F2": {"Vzz_1e21_V_per_m2": -0.8, "asymmetry": 0.75}, "F3": {"Vzz_1e21_V_per_m2": 0.63, "asymmetry": 0.49}}}, "ground_state": {"method": "r²SCAN", "program": "dft", "energy_above_hull_meV_per_atom": 33, "magnetic_order": "ferromagnetic", "kind_of_order_is_decided_in_this_method": false}, "notes_on_the_results": {"notes": ["Where the asymmetry is near 1, Vzz's sign and axis say little.", "The remaining notes are on the crystal's structure and ground state.", "The magnetic order is undecided, since the lowest states are too close to rank with confidence."]}, "run_times": {"this_property": ["r²SCAN single point with electric field gradients (20 atoms, 96 k-points, spin-polarised): 30 s on 16 vCPUs (AMD EPYC)."]}}